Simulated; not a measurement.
{"formula": "Cs2NaFeCl6", "space_group": "Fm-3m", "property": "the electronic and static permittivities, Born charges and optical vibrations at Γ", "method": {"name": "the dielectric response, starting from the crystal as relaxed in PBE+D3", "program": "our DFT code", "run_in": "PBE+D3", "as_run": ["Our DFT code calculated the response to a field and the vibrations at Γ by perturbation theory in PBE+D3, for the relaxed crystal, in its magnetic order and averaged over that order's domains."], "by_quantity": ["birefringence: PBE+D3, of the electrons alone, at long wavelengths; in size", "refractive index: PBE+D3, of the electrons alone, at long wavelengths"], "in_general": "Perturbation theory gives the electronic permittivity and, except in most magnets, the Born charges. Where it can't take the ground state's functional, another stands in. Harmonic vibrations give the ions' part. Against measurements, r²SCAN's electronic permittivity was typically 5% off (HSE06's 2%), at worst 31% high or 66% low, and the top frequency 3%. Across 120 crystals, r²SCAN's static permittivity was typically 4% off below 20, and 21% above. Our DFT code gives the electrons' response and force constants. A repeat uses VASP. Our own scripts take slopes where runs give only forces or Berry phases, impose symmetry and sum rules, find the modes, and apply Gonze and Lee's formulas.", "caveats": ["In our tests r²SCAN's ε∞ was 7% above measurement in GaAs, but 29% in Cu₂O, whose band edge has d states."]}, "notes": ["Our DFT code calculated the response to a field and the vibrations at Γ by perturbation theory in PBE+D3, for the relaxed crystal, in its magnetic order and averaged over that order's domains."], "caution": "Some of these results are doubtful; see the notes after them.", "structure": {"cell": {"a": 10.345}, "sites": [["Cs", "8c", 0.25, 0.25, 0.25], ["Na", "4a", 0, 0, 0], ["Fe", "4b", 0.5, 0.5, 0.5], ["Cl", "24e", 0.2676, 0, 0]], "relaxed_in": "PBE+D3", "starting_structure": "a measured one from the Crystallography Open Database"}, "values": {"electronic_permittivity": 3.56, "static_permittivity": 9.3, "refractive_index": 1.888, "birefringence": 0, "lowest_optical_vibration_at_Γ_in_cm⁻¹": 51, "highest_vibration_at_Γ_without_the_longitudinal_shift_in_cm⁻¹": 280, "highest_vibration_at_Γ_with_the_longitudinal_shift_in_cm⁻¹": 280}, "notes_on_the_results": {"notes": ["Electronic permittivity ε∞, with the ions held: 3.56. Well below the gap and above the vibrations, the mean gives a refractive index of 1.888. In PBE+D3, whose gaps are usually too narrow, the least direct gap is only 0.82 eV, so the index and the figures that follow from it may be too large. In our tests r²SCAN's ε∞ was 7% above measurement in GaAs, but 29% in Cu₂O, whose band edge has d states.", "Born charges in e, as means over directions: Cs +1.34, Na +1.53, Fe +3.36, Cl −1.26 (principal values −2.09, −0.84 and −0.84).", "Static permittivity, with the ions free and the cell held: 9.29. Of the 5.73 that the ions add to the mean, 3.20 comes from the vibration at 124 cm⁻¹ (kinetic energy 45% Na, 42% Cl and 12% Fe), 1.42 from that at 66 cm⁻¹ (52% Cs, 30% Cl and 13% Fe) and 1.11 from that at 235 cm⁻¹ (69% Cl and 31% Fe). The polar vibrations' mean frequency, weighted by what each adds and taken over inverse squares, is 102 cm⁻¹.", "Optical vibrations at Γ, without the longitudinal shift, in cm⁻¹: 51 (×3), 51 (×3), 66* (×3), 102 (×3), 124* (×3), 154 (×3), 162 (×2), 186* (×3), 235* (×3), 280. Those marked * are infrared-active. The lowest one's kinetic energy is 100% Cl, and the highest one's 100% Cl. With the field that a long polar wave brings, the polar vibrations reach 279 cm⁻¹ at most, so the highest frequency is still the 280 of one that isn't polar."], "on_the_method": {"caveats": ["In PBE+D3, whose gaps are usually too narrow, the least direct gap is only 0.82 eV, so the index and the figures that follow from it may be too large."]}}, "run_times": {"this_calculation": ["Our DFT code, PBE+D3 DFPT Γ-point phonons, permittivity and Born charges with their ground state (20 atoms, 36 k-points, 144-point k-mesh for the field's response in a reduced basis, spin-polarised): 8.0 min on 16 vCPUs (AMD EPYC)."]}}